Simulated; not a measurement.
{"material": "amorphous Sn₅₉In₄₁ oxide", "nominal_atomic_percent": {"In": 14.67, "O": 64.22, "Sn": 21.11}, "how_its_cells_were_made": "The learned potential PET-MAD-S 1.6 cooled 6 melts of about 100 atoms (starting temperature 3300 to 3800 K) at 73 to 250 K/ps, with its pressure corrected to DFT's, to 45% of their starting temperature, and then to 300 K in a few ps. VASP, in r²SCAN+rVV10 without spin, then relaxed each glass's atoms and volume at 0 K. Springs kept the hot anions from pairing. So fast a quench leaves more disorder than a real glass has, and the composition may really crystallise or unmix.", "cell": "Number 2 of 6. One cell's values scatter about the glass's.", "atoms_in_the_cell": {"In": 14, "O": 63, "Sn": 21}, "structure": {"method": "A learned potential's quench, last relaxed in r²SCAN+rVV10 by our DFT code.", "cubic_cell_side_angstrom": 10.902, "positions_angstrom": {"In": [[10.44, 9.56, 5.94], [0.44, 7.65, 9.4], [2.81, 8.15, 7.13], [5.34, 7.66, 9.97], [10.23, 3.07, 6.86], [2.57, 4.94, 8.24], [3.83, 1.61, 0.85], [3.25, 7.82, 1.98], [10.83, 10.32, 0.7], [8.3, 7.84, 0.17], [6.67, 10.71, 0.63], [4.93, 10.7, 3.7], [4.82, 2.99, 6.03], [10.07, 2.24, 3.06]], "O": [[2.42, 10.17, 7.89], [5.86, 1.38, 1.74], [3.93, 1.79, 7.67], [4.01, 4.81, 6.79], [10.42, 1.13, 10.44], [8.21, 2.7, 6.25], [10.02, 9.23, 3.85], [2.98, 4.77, 3.95], [8.74, 10.08, 1.19], [10.09, 3.17, 8.98], [3.95, 8.79, 0.25], [7.31, 5.67, 7.05], [10.36, 6.24, 8.2], [6.85, 9.96, 5.02], [0.41, 0.73, 2.33], [4.86, 0.24, 10.22], [3.67, 3.49, 1.58], [7.6, 6.63, 9.41], [4.53, 8.9, 8.46], [9.37, 7.71, 6.01], [7.52, 6.41, 4.41], [2.96, 2.22, 5.23], [6.44, 0.29, 7.47], [6.35, 6.83, 0.79], [1.06, 9.07, 2.09], [6.01, 1.73, 4.54], [4.73, 7.65, 6.16], [4.22, 10.58, 5.75], [0.02, 2.36, 4.98], [8.41, 3.62, 3.68], [0.88, 3.62, 2.77], [0.71, 8.28, 7.06], [6.32, 4.45, 2.03], [1.97, 3.79, 9.83], [0.99, 1.69, 7.53], [0.01, 6.3, 4.07], [9.65, 4.9, 6.01], [2.37, 6.9, 8.83], [1.16, 4.47, 6.56], [9.07, 0.0, 6.88], [5.06, 5.55, 9.52], [4.75, 6.83, 3.33], [2.29, 6.76, 5.65], [7.53, 3.93, 10.3], [3.33, 9.2, 3.52], [6.3, 9.65, 2.44], [1.29, 10.64, 5.25], [1.49, 6.6, 1.91], [8.61, 2.31, 1.45], [6.19, 3.16, 7.79], [3.33, 0.76, 2.67], [8.45, 0.77, 3.75], [9.39, 8.81, 9.05], [3.66, 5.96, 0.91], [8.41, 7.68, 2.36], [2.32, 0.91, 10.46], [4.97, 2.87, 10.35], [7.56, 0.98, 9.73], [1.22, 9.38, 10.22], [6.93, 9.21, 10.13], [7.21, 8.65, 7.5], [5.76, 4.48, 4.89], [10.3, 7.48, 0.5]], "Sn": [[6.63, 6.45, 2.72], [8.02, 10.18, 8.55], [7.62, 0.91, 5.64], [2.3, 4.83, 2.01], [6.97, 2.64, 2.77], [8.84, 2.45, 10.38], [10.65, 7.51, 2.57], [5.59, 9.36, 6.62], [5.04, 4.6, 0.47], [6.76, 4.83, 8.73], [8.19, 9.65, 3.18], [0.18, 6.41, 6.07], [5.52, 1.63, 8.87], [2.56, 0.73, 6.56], [8.6, 7.16, 7.73], [4.16, 6.0, 5.12], [3.11, 10.0, 9.77], [7.8, 4.67, 5.32], [1.0, 2.12, 9.46], [1.57, 3.58, 4.75], [1.78, 10.52, 3.31]]}}, "density": {"method": "The volume that VASP's r²SCAN+rVV10 gave after the learned potential's quench.", "known_error": "It was 4% from the measured density (root mean square) in 45 oxide glasses and dense films.", "g_per_cm3": 6.55}, "thermal_conductivity": {"method": "Calculated by the harmonic theory of Allen and Feldman, in r²SCAN+rVV10 without spin, by our plane-wave PAW DFT code. That relaxed the cell's atoms again at its volume, to 0.003 eV/Å, and found its force constants by perturbation theory, at 500 eV and Γ. They were interpolated to 4×4×4 wavevectors, with the long-ranged forces of the Born charges. A mode's diffusivity sums its couplings to the others by the heat flux, and we gave that sum's delta function a Gaussian's standard deviation of 1.1 meV, which is four spacings of the lower half of the modes. The modes have Bose–Einstein statistics, and the structure is frozen at every temperature. Anharmonicity, the long free paths of sound waves, any electrons' heat and a film's interfaces are left out.", "known_error": "It usually reads low, and it failed its check on films. For about 55 bulk oxide glasses at room temperature, it gave a median 0.8 of the measured value, and 0.65 to 1.1 for eight in ten. About a quarter of those were measured as diffusivities, which we multiplied by our own heat capacities. For 19 oxide and nitride films the median was 0.8 too, but that range was 0.5 to 1.6, and it predicted the changes between one laboratory's films no better than assuming none. In–Zn and In–Ga–Zn oxides read 0.45 to 0.75, and no oxide of Hf or Zr could be checked. Other temperatures are nearly unchecked, and the cold values can be much lower still, as Si₃N₄'s was at 100 K.", "at_300_k_w_per_m_k": 0.761, "along_x_y_and_z_at_300_k_w_per_m_k": [0.763, 0.77, 0.751], "by_temperature_w_per_m_k": {"100 K": 0.422, "150 K": 0.558, "200 K": 0.651, "250 K": 0.716, "300 K": 0.761, "400 K": 0.816, "500 K": 0.846, "600 K": 0.864}}, "dielectric_response": {"method": "Perturbation theory in r²SCAN+rVV10 by our DFT code, on a shifted 2×2×2 mesh, with the ions' part from the harmonic modes at Γ. One soft mode can dominate that part in a cell.", "known_error": "These weren't themselves checked against measurements. In 356 oxide cells both constants were a median 2% above those of a method in VASP, whose static constant erred by about 25% against measured oxides. That one was 1.6 to 1.8 times too high for five of nine films with much La or Zr, and only 0.4 to 0.6 of the four highest measured constants, those of Nb₂O₅, SrTa₂O₆, LaLuO₃ and a bismuth borate.", "electronic_dielectric_constant": 4.32, "static_dielectric_constant": 14.5, "mean_born_charges_e": {"In": 3.33, "O": -2.08, "Sn": 4.02}}, "notes_on_the_results": {"remarks": ["2 of the 6 melts showed Bragg peaks at first, and ended amorphous only when cooled again, faster."]}, "run_times": ["r²SCAN+rVV10 relaxation, perturbation theory with a field and Allen–Feldman sums in our DFT code (98 atoms): 685 s on 16 vCPUs (AMD EPYC)."]}